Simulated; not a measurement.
{"material": "amorphous In₅₅Ga₄₅ oxide", "family": "amorphous oxide semiconductors", "design": {"base": "Ga", "second": "In", "second_percent": 55, "third": null, "third_percent": 0, "fourth": null, "fourth_percent": 0}, "nominal_atomic_percent": {"Ga": 18.0, "In": 22.0, "O": 60.0}, "method": "One cell of this glass, which learned potentials quenched from the melt and DFT then relaxed. One cell's values scatter about the glass's. Springs kept the hot anions from pairing. So fast a quench leaves more disorder than a real glass has, and the composition may really crystallise or unmix. VASP then calculated the cells in r²SCAN+rVV10 at one k-point, without spin. A cell counts as relaxed if no force is over 0.15 eV/Å. A learned potential proposes how the ions follow a strain or a field, and directions in which it slides are pinned. That can leave one cell's modulus a fifth too high. The moduli are Voigt's averages, an upper bound. Neighbours are counted within 1.32 times the cation's usual distance to its three nearest anions, and their means are over the cations. The mean bond length averages each kind of bond's median. The formation energy is from the elements' crystals and molecules, whose runs had their own cutoff and k-meshes, with no correction. The electrons' responses are plain r²SCAN's. The spectrum is of independent electrons on a finer mesh, with the empty bands raised by HSE06's shift. Tauc's line is fitted where α is 30,000 to 200,000 per cm, and no gap is given where it ends well below the cells' lowest transitions. The index is at 633 nm, from ε∞ in a finite field, with that spectrum's dispersion.", "check_against_measurements": {"summary": "Against measurements on dense films and bulk glasses of oxides and oxynitrides, this method's mean error, and its root-mean-square error in a change, were: density 1% low and 5% (45 cases); Young's modulus 18% low and 21% (29 cases); index 1% high and 3% (34 cases); dielectric constant κ 3% low and 37% (76 cases); Tauc gap 13% low and 23% (31 cases, and 1 with no value). Over amorphous materials of all sorts, they were 1% high and 2% for 50 bond lengths, and 1% high and 13% for 53 coordination numbers. No formation energy or thermal conductivity was compared.", "properties": {"density": {"bar": "met", "least_change_taken_as_resolved": "12%"}, "Young's modulus": {"bar": "missed, with an error in a change of 21% (23% among films), against a bar of 11% and 64% for predicting no change", "least_change_taken_as_resolved": "26%"}, "refractive index": {"bar": "missed, with an error in a change of 4.1% among films, against a bar of 3.5% and 19% for predicting no change", "least_change_taken_as_resolved": "7%"}, "dielectric constant κ": {"bar": "missed, with an error in a change of 37% (45% among films), against a bar of 15% and 90% for predicting no change", "least_change_taken_as_resolved": "57%"}, "mean bond length": {"bar": "missed, with an error in a change of 2.7% among films, against a bar of 2% and 22% for predicting no change", "least_change_taken_as_resolved": "4%"}, "mean coordination number": {"bar": "missed, with an error in a change of 13% (15% among films), against a bar of 10% and 69% for predicting no change", "least_change_taken_as_resolved": "17%"}}}, "atoms_in_the_cell": {"Ga": 18, "In": 22, "O": 60}, "density_g_per_cm3": 6.207, "youngs_modulus_gpa": 99.382, "mean_coordination": 5.15, "mean_bond_length_angstrom": 2.055, "formation_energy_ev_per_atom": -1.878, "bulk_modulus_gpa": 117.744, "shear_modulus_gpa": 36.556, "failures": [], "structure_from_the_learned_potential": {"cubic_cell_side_angstrom": 10.836, "positions_angstrom": {"Ga": [[2.945, 8.726, 3.638], [0.686, 9.238, 2.249], [8.133, 6.473, 3.85], [10.193, 1.749, 9.417], [1.729, 5.254, 5.868], [6.257, 0.758, 3.122], [5.029, 10.09, 8.611], [3.582, 7.542, 7.994], [9.21, 5.337, 6.075], [0.097, 1.61, 1.765], [9.494, 10.282, 8.071], [8.303, 4.252, 8.832], [9.147, 0.047, 3.045], [3.023, 5.634, 0.376], [10.328, 8.284, 10.354], [3.803, 5.667, 3.484], [0.832, 10.341, 5.169], [7.589, 1.085, 5.918]], "In": [[5.149, 4.912, 9.145], [0.667, 7.628, 7.263], [3.958, 10.768, 0.849], [8.492, 3.534, 3.557], [10.692, 2.345, 6.436], [4.969, 7.783, 0.003], [5.349, 7.115, 5.856], [2.518, 2.684, 4.131], [1.966, 10.462, 9.092], [2.799, 2.49, 7.769], [2.108, 2.937, 0.239], [6.25, 1.936, 8.44], [7.501, 7.382, 8.751], [5.374, 3.402, 1.538], [7.988, 5.769, 0.931], [4.312, 10.776, 5.855], [6.113, 8.639, 3.122], [0.256, 4.99, 9.42], [0.553, 6.125, 2.52], [7.372, 10.175, 10.769], [8.867, 8.894, 5.493], [5.654, 3.502, 5.569]], "O": [[10.763, 9.427, 6.513], [0.988, 1.292, 4.996], [0.077, 7.011, 9.172], [10.419, 9.719, 3.868], [5.512, 9.3, 1.263], [9.566, 1.869, 2.96], [3.573, 0.503, 7.851], [1.967, 3.878, 9.168], [9.174, 5.11, 10.25], [2.159, 8.669, 8.14], [6.179, 0.329, 6.975], [10.498, 10.668, 1.54], [7.377, 7.184, 2.34], [6.227, 8.881, 9.405], [2.65, 6.638, 6.614], [5.102, 1.395, 1.834], [7.234, 4.047, 1.893], [2.578, 9.782, 5.094], [4.342, 7.582, 3.969], [8.011, 10.595, 4.591], [2.587, 1.015, 10.569], [4.702, 3.369, 7.777], [5.219, 10.325, 3.971], [4.105, 1.999, 5.315], [8.463, 8.829, 7.552], [9.265, 0.789, 6.743], [6.801, 3.586, 9.603], [3.76, 9.442, 9.99], [8.674, 0.638, 9.415], [4.689, 5.272, 5.131], [1.357, 7.815, 3.446], [1.711, 2.318, 2.243], [2.537, 9.787, 2.156], [9.848, 3.312, 8.382], [4.655, 8.895, 7.038], [1.852, 3.449, 6.155], [3.601, 6.52, 9.691], [7.03, 7.861, 4.88], [9.8, 3.766, 5.259], [5.757, 0.552, 9.885], [0.164, 7.844, 1.153], [0.16, 5.625, 6.851], [9.518, 6.931, 5.035], [7.262, 2.795, 6.775], [8.503, 8.307, 10.498], [10.795, 2.465, 0.135], [10.776, 9.831, 9.404], [6.403, 6.244, 10.39], [9.431, 5.432, 2.65], [3.922, 6.489, 1.692], [4.015, 3.873, 3.003], [5.397, 6.565, 7.845], [1.946, 5.193, 3.993], [1.329, 5.089, 0.742], [7.585, 10.721, 2.018], [0.807, 1.35, 8.209], [8.181, 5.663, 7.633], [4.055, 4.033, 0.051], [6.887, 2.112, 4.249], [7.545, 5.009, 4.831]]}}, "structure_relaxed_by_dft": {"cubic_cell_side_angstrom": 10.824, "positions_angstrom": {"Ga": [[2.99, 8.735, 3.62], [0.699, 9.217, 2.255], [8.153, 6.477, 3.851], [10.164, 1.729, 9.403], [1.73, 5.223, 5.869], [6.237, 0.788, 3.132], [5.002, 10.066, 8.603], [3.574, 7.541, 7.968], [9.2, 5.314, 6.079], [0.09, 1.6, 1.764], [9.482, 10.261, 8.06], [8.268, 4.222, 8.819], [9.132, 0.03, 3.045], [2.982, 5.649, 0.354], [10.306, 8.271, 10.353], [3.805, 5.672, 3.475], [0.841, 10.324, 5.164], [7.587, 1.102, 5.916]], "In": [[5.125, 4.903, 9.132], [0.661, 7.609, 7.243], [3.967, 10.785, 0.825], [8.491, 3.545, 3.548], [10.699, 2.338, 6.42], [4.938, 7.772, 0.018], [5.37, 7.104, 5.839], [2.533, 2.687, 4.115], [1.953, 10.448, 9.083], [2.794, 2.478, 7.804], [2.096, 2.957, 0.252], [6.255, 1.912, 8.457], [7.47, 7.357, 8.743], [5.384, 3.429, 1.499], [7.995, 5.795, 0.924], [4.31, 10.774, 5.852], [6.166, 8.679, 3.114], [0.231, 4.981, 9.367], [0.567, 6.116, 2.528], [7.347, 10.15, 10.765], [8.869, 8.885, 5.498], [5.652, 3.507, 5.593]], "O": [[10.748, 9.429, 6.525], [0.978, 1.29, 4.949], [0.087, 7.014, 9.16], [10.401, 9.678, 3.874], [5.493, 9.296, 1.261], [9.523, 1.861, 2.939], [3.569, 0.493, 7.838], [1.964, 3.89, 9.156], [9.15, 5.108, 10.224], [2.148, 8.684, 8.089], [6.179, 0.337, 6.97], [10.479, 10.639, 1.538], [7.398, 7.204, 2.336], [6.207, 8.86, 9.399], [2.641, 6.626, 6.596], [5.106, 1.424, 1.822], [7.235, 4.071, 1.895], [2.59, 9.769, 5.096], [4.388, 7.576, 3.949], [7.994, 10.578, 4.596], [2.607, 1.054, 10.516], [4.7, 3.345, 7.779], [5.199, 10.322, 3.964], [4.131, 1.996, 5.274], [8.455, 8.794, 7.555], [9.262, 0.793, 6.736], [6.77, 3.564, 9.632], [3.723, 9.42, 9.987], [8.62, 0.631, 9.398], [4.685, 5.262, 5.134], [1.399, 7.8, 3.444], [1.708, 2.313, 2.241], [2.545, 9.804, 2.143], [9.828, 3.295, 8.366], [4.663, 8.88, 7.014], [1.869, 3.415, 6.16], [3.581, 6.523, 9.655], [7.053, 7.863, 4.877], [9.809, 3.755, 5.236], [5.72, 0.539, 9.901], [0.163, 7.818, 1.162], [0.163, 5.582, 6.88], [9.551, 6.922, 5.054], [7.27, 2.814, 6.808], [8.475, 8.274, 10.508], [10.778, 2.453, 0.128], [10.751, 9.837, 9.423], [6.373, 6.228, 10.393], [9.429, 5.431, 2.653], [3.877, 6.514, 1.677], [4.02, 3.883, 2.969], [5.409, 6.545, 7.827], [1.944, 5.166, 3.99], [1.294, 5.078, 0.738], [7.552, 10.669, 2.037], [0.803, 1.331, 8.195], [8.165, 5.651, 7.63], [4.036, 4.052, 0.04], [6.893, 2.129, 4.266], [7.541, 5.015, 4.84]]}}, "run_times": ["melt and quench on the learned potential PET-MAD-S 1.6 (with VASP's single points, to correct its pressure), 6 runs (100 atoms): 3,765 to 7,718 s each on 16 vCPUs (AMD EPYC).", "r²SCAN+rVV10 relaxation in VASP, 6 runs (100 atoms): 1,489 to 5,763 s each on 16 vCPUs (AMD EPYC, Intel Xeon).", "r²SCAN response to a field in VASP, 4 runs (100 atoms): 1,702 to 3,886 s each on 16 vCPUs (AMD EPYC, Intel Xeon).", "r²SCAN+rVV10 force constants in VASP, 4 runs (100 atoms): 1,599 to 2,076 s each on 16 vCPUs (AMD EPYC).", "r²SCAN+rVV10 elastic constants in VASP, 6 runs (100 atoms): 3,255 to 4,958 s each on 16 vCPUs (AMD EPYC).", "HSE06 levels in VASP, 4 runs (100 atoms): 258 to 437 s each on 16 vCPUs (AMD EPYC).", "r²SCAN optical spectrum in VASP, 4 runs (100 atoms): 1,344 to 2,094 s each on 16 vCPUs (AMD EPYC, Intel Xeon)."]}